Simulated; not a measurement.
{"formula": "C8H16B2CaN4", "space_group": "Ccce", "property": "lattice thermal conductivity", "of": {"temperature_K": 300}, "method": {"name": "harmonic phonons by finite displacements in r²SCAN+rVV10", "program": "Our DFT code for the forces and phonopy 4.13 for the interpolation, with our own scripts for the force constants and sums", "known_error": "In our tests of r²SCAN, 11 of 136 crystals with a measured structure had an imaginary mode, and in 7 crystals whose lowest mode was at 20i to 73i cm⁻¹, VASP's lay within 9 cm⁻¹ of it."}, "notes": ["Wavevectors q are in the reciprocal axes of the conventional cell.", "The remaining notes are on the crystal's structure and ground state.", "The gap in r²SCAN+rVV10 is typically 20 to 30% too narrow, by our tests."], "values": {"conductivity_W_per_m_K": null}, "structure": {"origin_choice": 2, "cell": {"a": 10.288, "b": 10.919, "c": 11.073}, "sites": [["Ca", "4a", 0, 0.25, 0.25], ["B", "8e", 0.2699, 0.25, 0.25], ["C", "16i", 0.0783, 0.0973, 0.5085], ["C", "16i", 0.0673, 0.0135, 0.6021], ["N", "16i", 0.0108, 0.0839, 0.4063], ["H", "16i", 0.1222, 0.0261, 0.6847], ["H", "16i", 0.1417, 0.1761, 0.5169], ["H", "16i", 0.1641, 0.1807, 0.8107], ["H", "16i", 0.2012, 0.1896, 0.1812]], "relaxed_in": "r²SCAN+rVV10", "starting_structure": "a measured one from the Crystallography Open Database"}, "ground_state": {"method": "r²SCAN+rVV10", "program": "our DFT code", "energy_above_hull_meV_per_atom": 366, "magnetic_order": "none"}, "notes_on_the_results": {"notes": ["No conductivity was calculated, since the Boltzmann equation needs every phonon to be real.", "There are imaginary modes at 6 of the 6 wavevectors that were calculated. The lowest calculated mode is 123i cm⁻¹ at the zone-boundary point q = (1, 0, 0). It has 86% of its kinetic energy on H. H moves furthest. So the crystal would distort at 0 K, unless zero-point motion prevents it. Heat can make such a structure stable, which harmonic phonons can't show.", "The remaining notes are on the crystal's structure and ground state.", "Its volume ends 6% smaller than in the measured structure from which it began. The calculation leaves out thermal and zero-point expansion."]}, "run_times": {"this_property": ["Our DFT code, r²SCAN+rVV10 single point, 215 runs: from 13 s (62 atoms, 32 k-points) to 32 s (124 atoms, 16 k-points) on 16 vCPUs (AMD EPYC), summing to 78 min.", "Our DFT code, r²SCAN DFPT permittivity and Born charges with their ground state (62 atoms, 16 k-points, further k-points of its own for the field's response): 22 s on 16 vCPUs (AMD EPYC).", "phonopy, phonon spectrum and thermal properties from given force constants (62 atoms): 25 s on 4 vCPUs (AMD EPYC).", "phonopy, phonon density of states from given force constants (62 atoms): 6 s on 4 vCPUs (AMD EPYC).", "Together these used 21 vCPU-hours."]}}